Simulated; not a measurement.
{"formula": "MgScO(BO3)", "space_group": "Pmc2_1", "property": "dielectric response", "method": {"name": "r²SCAN perturbation theory, at 0 K", "program": "dft", "known_error": "In our tests against measurements, in r²SCAN, electronic permittivities under 5, in transition metals' compounds, were typically 10% off (4 crystals), and static ones under 20 were 4% off (85, mostly measured at room temperature)."}, "notes": ["The indices and the reflectance, at normal incidence, hold well below the gap and above the vibrations, and the polarisability is by Clausius and Mossotti's relation. A single permittivity is a mean over directions, and the single index and the reflectance follow from the mean electronic permittivity. The principal indices are listed lowest first, and the birefringence is their spread.", "Tensors have x along a and y in the plane of a and b, and a Born tensor is that of the atom at its site's listed position, with a row for each direction of the field. An element's sites are numbered in the structure's order.", "The listed frequencies are harmonic, at Γ and transverse, with each degenerate set given once. Stability away from Γ wasn't calculated.", "The static permittivity is for a cell that keeps its shape, so it leaves out any part from a piezoelectric strain.", "The remaining notes are on the crystal's structure and ground state.", "The gap in r²SCAN is typically 20 to 30% too narrow, by our tests."], "caution": "The crystal's structure or ground state is in some doubt; see the notes after the results.", "values": {"static_permittivity": 11.8, "electronic_permittivity": 3.3, "ionic_permittivity": 8.53, "refractive_index": 1.82, "principal_refractive_indices": [1.794, 1.796, 1.86], "birefringence": 0.066, "reflectance_below_the_gap": 0.084, "electronic_polarisability_Å3_per_formula_unit": 7.42, "static_permittivity_tensor": [[11.9, 0, 0], [0, 14.6, 0], [0, 0, 8.99]], "electronic_permittivity_tensor": [[3.22, 0, 0], [0, 3.46, 0], [0, 0, 3.23]], "born_charges_e": [{"site": "Mg1", "mean": 2.21, "tensor": [[2.09, 0, 0], [0, 2.16, -0.17], [0, -0.11, 2.37]]}, {"site": "Mg2", "mean": 2.08, "tensor": [[2.06, 0, 0], [0, 1.86, 0.08], [0, -0.12, 2.34]]}, {"site": "Sc1", "mean": 3.67, "tensor": [[4.27, 0, 0], [0, 3.87, -0.38], [0, -0.2, 2.87]]}, {"site": "Sc2", "mean": 3.68, "tensor": [[3.83, 0, 0], [0, 3.91, -0.51], [0, -0.1, 3.3]]}, {"site": "B1", "mean": 2.24, "tensor": [[0.63, 0, 0], [0, 2.76, 0.42], [0, -0.02, 3.33]]}, {"site": "B2", "mean": 2.09, "tensor": [[0.7, 0, 0], [0, 3.21, 0.26], [0, 0.09, 2.35]]}, {"site": "O1", "mean": -2.22, "tensor": [[-3.0, 0, 0], [0, -1.8, -0.17], [0, -0.12, -1.87]]}, {"site": "O2", "mean": -1.91, "tensor": [[-1.52, 0, 0], [0, -2.29, -0.56], [0, -0.56, -1.92]]}, {"site": "O3", "mean": -2.09, "tensor": [[-1.97, 0, 0], [0, -1.38, -0.54], [0, -0.37, -2.93]]}, {"site": "O4", "mean": -1.93, "tensor": [[-1.67, 0, 0], [0, -1.94, 0.39], [0, 0.64, -2.18]]}, {"site": "O5", "mean": -1.91, "tensor": [[-1.23, 0, 0], [0, -2.58, 0.13], [0, 0.18, -1.91]]}, {"site": "O6", "mean": -1.77, "tensor": [[-1.3, 0, 0], [0, -1.78, -0.15], [0, -0.11, -2.23]]}, {"site": "O7", "mean": -1.98, "tensor": [[-1.26, 0, 0], [0, -2.89, -0.25], [0, -0.15, -1.79]]}, {"site": "O8", "mean": -2.15, "tensor": [[-1.61, 0, 0], [0, -3.11, -0.18], [0, -0.05, -1.73]]}], "infrared_active_frequencies_cm-1": [116, 129, 132, 159, 175, 183, 184, 189, 190, 204, 206, 231, 238, 254, 255, 263, 278, 280, 288, 305, 316, 330, 337, 343, 344, 349, 357, 360, 365, 376, 381, 382, 394, 399, 425, 432, 438, 459, 510, 513, 521, 558, 603, 604, 612, 612, 624, 636, 636, 652, 672, 683, 698, 721, 732, 938, 942, 957, 963, 1175, 1210, 1216, 1311, 1317, 1335, 1364, 1385], "permittivity_that_each_adds": [0.08, 1.61, 0.04, 0.01, 0.01, 0.01, 0.04, 1.06, 0.0, 0.0, 0.04, 0.56, 0.24, 0.06, 0.0, 0.0, 0.01, 0.0, 0.22, 0.01, 0.01, 0.01, 0.66, 0.3, 0.42, 0.01, 0.51, 0.01, 0.41, 0.16, 0.18, 0.0, 0.31, 0.03, 0.01, 0.03, 0.0, 0.1, 0.26, 0.1, 0.3, 0.07, 0.07, 0.0, 0.0, 0.0, 0.01, 0.01, 0.0, 0.01, 0.0, 0.0, 0.04, 0.06, 0.04, 0.0, 0.0, 0.01, 0.0, 0.11, 0.17, 0.05, 0.01, 0.0, 0.0, 0.02, 0.03], "other_optical_frequencies_cm-1": [112, 124, 144, 179, 222, 238, 245, 289, 343, 361, 382, 522, 722, 732], "highest_polar_longitudinal_frequency_cm-1": 1424}, "structure": {"cell": {"a": 3.217, "b": 9.445, "c": 9.432}, "sites": [["Mg", "2a", 0, 0.0596, 0], ["Mg", "2a", 0, 0.3163, 0.4782], ["Sc", "2b", 0.5, 0.1667, 0.7064], ["Sc", "2b", 0.5, 0.4451, 0.1983], ["B", "2a", 0, 0.3707, 0.9267], ["B", "2b", 0.5, 0.1249, 0.2724], ["O", "2a", 0, 0.1333, 0.5866], ["O", "2a", 0, 0.2412, 0.8639], ["O", "2a", 0, 0.381, 0.0728], ["O", "2a", 0, 0.497, 0.8495], ["O", "2b", 0.5, 0.0035, 0.3566], ["O", "2b", 0.5, 0.1082, 0.129], ["O", "2b", 0.5, 0.2583, 0.3348], ["O", "2b", 0.5, 0.3678, 0.611]], "relaxed_in": "r²SCAN", "starting_structure": "a calculated one from the Materials Project"}, "ground_state": {"method": "r²SCAN", "program": "dft", "energy_above_hull_meV_per_atom": 18, "magnetic_order": "none"}, "notes_on_the_results": {"notes": ["Of the 8.53 that the ions add to the mean permittivity, 1.61 comes from the vibration at 129 cm⁻¹ (kinetic energy 46% O, 38% Sc and 13% Mg) and 1.06 from that at 189 cm⁻¹ (70% O and 22% Sc). The polar vibrations' mean frequency, weighted by what each adds and taken over inverse squares, is 217 cm⁻¹.", "The lowest optical vibration's kinetic energy is 57% Sc and 36% O, and the highest one's 70% B and 29% O.", "The remaining notes are on the crystal's structure and ground state.", "The crystal lies 18 meV per atom above another structure of this formula, one from OQMD in space group Pnma."]}, "run_times": {"this_property": ["r²SCAN DFPT Γ-point phonons, permittivity and Born charges with their ground state (28 atoms, 32 k-points, further k-points of its own for the field's response): 2.5 min on 16 vCPUs (Intel Xeon)."]}}